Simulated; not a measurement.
{"formula": "Y6Ge2Te3S", "space_group": "C2/m", "property": "optical response and colour of a metal", "method": {"name": "r²SCAN+rVV10", "program": "dft", "known_error": "In our tests on 21 metals, its reflectance near 633 nm missed the measured one by 4 percentage points in the median, but by 19 to 28 in copper, TiN and AuAl₂, and in an earlier test by 38 in VN."}, "notes": ["The spectrum is that of independent particles, without local fields or spin–orbit coupling. The free electrons' damping isn't calculated, but taken as 0.1 eV. The transitions between bands are smeared by 0.1 eV, and their lifetimes, which would smooth peaks and dips, are left out.", "A reflectance is a flat surface's at normal incidence, and the colour is that of its mirror reflection in daylight. They and ε are means over polarisations. The film is free-standing and has that mean ε, and the sunlight is AM1.5G. The sphere is far smaller than the wavelength, and a value for a range is a mean over photon energy.", "The lowest plasmon is taken as the first energy at which ε₁ rises through zero with an ε₂ under 2, or under 5 if that zero is sharp. The strongest peak of energy loss can lie far higher."], "values": {"unscreened_plasma_energy_of_free_electrons_eV": 3.49, "least_unscreened_plasma_energy_over_polarisations_eV": 2.72, "polarisation_of_plasmon_and_onset": "in the direction in which the crystal conducts best", "lowest_plasmon_eV": 1.04, "interband_onset_eV": null, "width_of_clear_window_above_plasmon_eV": 0.0, "reflectance_percent": {"450 nm": 31, "550 nm": 33, "633 nm": 37, "650 nm": 37}, "permittivity_at_633_nm": {"ε1": 5.4, "ε2": 10}, "interband_ε2": {"0.5 eV": 3.8, "0.75 eV": 3.8, "1 eV": 2.2, "1.25 eV": 5.2, "1.5 eV": 9.4, "2 eV": 9.9, "3 eV": 7.3, "5 eV": 9.1}, "colour_CIELAB": {"L*": 64, "a*": 3, "b*": 3, "C*": 5}, "sunlight_absorbed_by_an_opaque_piece_percent": 62, "daylight_through_a_10_nm_film_percent": 45, "width_of_hyperbolic_range_eV": 0.13, "absorption_of_a_small_sphere_in_water_um2_per_um3": {"400 to 700 nm": 15, "700 to 1350 nm": 8.5}, "mean_interband_ε2_from_800_to_2500_nm": 4.8}, "structure": {"cell": {"a": 18.503, "b": 4.177, "c": 8.514, "beta": 105.04}, "sites": [["Y", "4i", 0.1603, 0, 0.6007], ["Y", "4i", 0.173, 0, 0.0647], ["Y", "4i", 0.4917, 0, 0.269], ["Ge", "4i", 0.3344, 0, 0.1704], ["Te", "2a", 0, 0, 0], ["Te", "4i", 0.3349, 0, 0.6665], ["S", "2c", 0, 0, 0.5]], "relaxed_in": "r²SCAN+rVV10", "starting_structure": "a calculated one from the Alexandria database"}, "ground_state": {"method": "r²SCAN+rVV10", "program": "dft", "energy_above_hull_meV_per_atom": 15, "magnetic_order": "none"}, "notes_on_the_results": {"notes": ["The free electrons' plasma energy is 3.49 eV (3.9 along b, 3.7 at 45° from a and 2.7 at 30° from c). The plasmon is given for light polarised in the direction in which the crystal conducts best. With the transitions between bands, the lowest plasmon lies at 1.04 eV, where that polarisation's ε₁ rises through zero and ε₂, with the free electrons' part, is 3.7. With such a loss a zero counts only if its width is under a fifth of its energy, and this one's width is 0.18 eV, which depends on the assumed damping.", "Up to 8 eV, the mean ε₂ of the transitions between bands has local peaks of 10 at 1.7 eV and 9.4 at 4.7 eV. For light polarised in the direction in which the crystal conducts best, the ε₂ of the transitions between bands is already over 1 at 0.3 eV, the lowest energy that is looked at, so no onset is given. It is over 1 at the plasmon, so no clear window, in which it would stay under 1, opens there.", "At 633 nm, depending on the polarisation, the reflectance runs from 36 to 38%, a contrast of 2 points.", "Between 0.5 and 5 eV, a small sphere of it in water absorbs with its most prominent peak at 0.98 eV, where its cross-section for each volume is 17 μm² per μm³ and ε is −2.4 + 3.7i for the polarisation that absorbs most. By 5 eV that cross-section has risen further, to 42. The sphere's plasmon needs ε₁ near −3.5 and a small ε₂.", "From 0.84 eV to 0.97 eV the crystal is hyperbolic: ε₁ is negative for one polarisation and positive for another, and in both larger in size than ε₂. The loss matters least at 0.88 eV, where ε is −6.9 + 4.3i along b and 4.5 + 2.6i at 32° from c. Its lower end is set by the positive ε₁, and just beyond it ε is 2.7 + 3.0i at 32° from c. Its upper end is set by the negative ε₁, and just beyond it ε is −4.0 + 4.2i at 47° from a."]}, "run_times": {"this_property": ["r²SCAN+rVV10 single point with independent-particle optics (12 atoms, 192 k-points, 96-point k-mesh for the optics, 193 bands, k·p interpolation between the k-points): 65 s on 16 vCPUs (AMD EPYC)."]}}